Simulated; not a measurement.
{"formula": "SrMnCl5", "space_group": "C2/c", "property": "relaxed structure and formation energy", "method": {"name": "r²SCAN+U+rVV10 (U = 1.7 eV on Mn)", "program": "dft", "known_error": "On oxides and halides with a U in our tests, it missed measured formation enthalpies by 0.03 eV per atom and volumes by 2% on average. Its competing phases and elements may have used any of our builds. Put on one zero, their energies agreed within 0.13 meV per atom in nine of ten, but about one magnetic run in fifty ended in another state."}, "notes": ["A learned potential took the relaxation's first steps, and DFT finished it. No distortion of lower symmetry was looked for, except any that an order of spins or orbitals brings, so the crystal may be unstable against one.", "The hull is built from a list of measured and predicted phases of these elements, in the same method. Most of those were relaxed by a learned potential and then loosely by DFT, which in a few left the potential's cell as it was.", "The energies of the metals with a U, and of O₂, F₂ and Cl₂, each have a shift that is fitted to measured formation enthalpies.", "A label such as Cl1 counts that element's sites, in the structure's order.", "Our list of phases has no other structure of this formula, so none was compared.", "Its gap is called direct or indirect in the zone of the magnetic cell, which is twice as large as the crystal's primitive cell and folds its bands.", "In our tests on five chlorides and bromides, the gap in r²SCAN with a U was up to 1.5 eV too narrow.", "r²SCAN+U+rVV10 can choose the wrong magnetic order, or give one to a crystal that really has none."], "caution": "Some of these results are doubtful; see the notes after them.", "values": {"formation_energy_eV_per_atom": -1.89, "energy_above_hull_meV_per_atom": 50, "band_gap_eV": 1.3, "gap_is_direct": false, "least_direct_gap_eV": 1.33, "density_g_per_cm3": 2.86, "volume_Å3_per_atom": 26.55, "magnetic_order": "antiferromagnetic", "kind_of_order_is_decided_in_this_method": true, "net_moment_μB_per_formula_unit": 0.0, "dimensions_of_bonding": 3, "is_polar": false, "nearest_neighbours_Å": {"Mn–Cl": 2.27, "Sr–Cl": 2.85}, "neighbours": {"Sr": "7 Cl at 2.85 to 3.08 Å", "Mn": "6 Cl (2 at 2.27, 2 at 2.33 and 2 at 2.65 Å) [MnCl₆ octahedron, uneven bonds]", "Cl1": "2 Mn at 2.65 Å and 1 Sr at 2.85 Å", "Cl2": "1 Mn at 2.27 Å and 1 Sr at 2.92 Å", "Cl3": "1 Mn at 2.33 Å and 2 Sr at 2.99 and 3.08 Å"}, "lowest_mixture_of_other_formulas": [{"formula": "MnCl3", "space_group": "P-1", "share_of_atoms": 0.571, "formation_energy_eV_per_atom": -1.253, "structure_is_by_analogy": true}, {"formula": "SrCl2", "space_group": "Pnma", "share_of_atoms": 0.429, "formation_energy_eV_per_atom": -2.857, "structure_is_by_analogy": true}], "energy_above_that_mixture_meV_per_atom": 50}, "structure": {"cell": {"a": 8.827, "b": 9.382, "c": 9.551, "beta": 109.96}, "sites": [["Sr", "4e", 0, 0.0708, 0.25], ["Mn", "4c", 0.25, 0.25, 0], ["Cl", "4e", 0, 0.7669, 0.25], ["Cl", "8f", 0.0814, 0.3279, 0.1177], ["Cl", "8f", 0.2096, 0.0142, 0.0564]], "relaxed_in": "r²SCAN+U+rVV10 (U = 1.7 eV on Mn)", "before_relaxation": {"source": "a calculated one from the Alexandria database", "space_group": "C2/c", "cell": {"a": 8.992, "b": 9.955, "c": 9.519, "beta": 109.23}, "sites": [["Sr", "4e", 0, 0.0626, 0.25], ["Mn", "4c", 0.25, 0.25, 0], ["Cl", "4e", 0, 0.7747, 0.25], ["Cl", "8f", 0.0862, 0.3132, 0.1231], ["Cl", "8f", 0.2145, 0.0239, 0.0529]]}}, "notes_on_the_results": {"notes": ["Through its 7 Cl, Sr shares edges with 2 Sr and 4 Mn. Through its 6 Cl, Mn shares edges with 4 Sr, and corners with 2 Mn (Mn–Cl–Mn 173°).", "The formation energy is relative to fcc Sr (ferromagnetic in r²SCAN+rVV10, unlike the real metal; the moments lower that metal by about 8 meV per Sr atom), Mn's fitted energy and Cl₂'s fitted energy.", "The SrCl₂ in the mixture lies 9 meV per atom below a measured form, which is in space group Fm-3m (COD 1541509).", "Occupations of the d shells' natural orbitals, out of 1 for each spin, with U = 1.7 eV on Mn: Mn, majority 1.00 × 3, 0.99, 0.61 and minority 0.26, 0.14, 0.07, 0.06, 0.05.", "The electrons with a U may settle in several states, and this is the lowest that a search found in this cell."]}, "run_times": {"relaxation_and_ground_state": ["The learned potential PET-OMat, first guess at the structure, which DFT may not use (14 atoms): 6 s on 4 vCPUs (Intel Xeon).", "r²SCAN+U+rVV10 single point, 3 runs (14 atoms, spin-polarised): from 20 s (32 k-points, light settings) to 38 s (30 k-points) on 4 vCPUs (Intel Xeon), summing to 86 s.", "r²SCAN+U+rVV10 single point, 14 runs (spin-polarised): from 6 s (28 atoms, 12 k-points, light settings) to 34 s (28 atoms, 48 k-points) on 16 vCPUs, summing to 4.0 min.", "r²SCAN+U+rVV10 search for the lowest filling of the orbitals, 2 runs (spin-polarised, light settings): 48 s (28 atoms, 4 k-points) and 60 s (14 atoms, 9 k-points) on 4 vCPUs (Intel Xeon).", "r²SCAN+U+rVV10 relaxation, 2 runs (spin-polarised): 23 s (14 atoms, 45 k-points, 7 steps) and 32 s (28 atoms, 16 k-points, 4 steps) on 16 vCPUs (Intel Xeon).", "r²SCAN+U+rVV10 single point with band energies, 3 runs (28 atoms, 48 k-points, spin-polarised): from 53 s (bands at 24 k-points) to 1.9 min (bands at 26 k-points) on 16 vCPUs (Intel Xeon), summing to 4.2 min.", "Together these used 2.6 vCPU-hours."]}}